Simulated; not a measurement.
{"formula": "ScNbSi", "space_group": "P4/nmm", "property": "relaxed structure and formation energy", "method": {"name": "r²SCAN", "program": "dft", "known_error": "On alloys and other crystals with few anions or none in our tests, it missed measured formation enthalpies by 0.05 eV per atom and volumes by 1.5% on average. Its competing phases and elements may have used any of our builds. Put on one zero, their energies agreed within 0.13 meV per atom in nine of ten, but about one magnetic run in fifty ended in another state."}, "notes": ["A learned potential took the relaxation's first steps, and DFT finished it. No distortion of lower symmetry was looked for, except any that an order of spins or orbitals brings, so the crystal may be unstable against one.", "The hull is built from a list of measured and predicted phases of these elements, in the same method. Most of those were relaxed by a learned potential and then loosely by DFT, which in a few left the potential's cell as it was.", "In our tests the cohesive energies of 22 transition metals missed by 0.4 eV per atom on average, and a compound carries its elements' errors in proportion.", "The states at the Fermi level are averaged over about 0.1 eV.", "The formation energy is relative to hcp Sc (ferromagnetic in r²SCAN, unlike the real metal; the moments lower that metal by about 40 meV per Sc atom), bcc Nb and diamond Si.", "Our list of phases has no other structure of this formula, so none was compared.", "r²SCAN can give a metal moments that are too large, or that the real one lacks, and can choose the wrong order."], "caution": "Some of these results are doubtful; see the notes after them.", "structure": {"origin_choice": 2, "cell": {"a": 3.892, "c": 7.38}, "sites": [["Sc", "2c", 0.25, 0.25, 0.3548], ["Nb", "2a", 0.75, 0.25, 0], ["Si", "2c", 0.25, 0.25, 0.7427]], "relaxed_in": "r²SCAN", "before_relaxation": {"source": "a calculated one from the Alexandria database", "space_group": "P4/nmm", "origin_choice": 2, "cell": {"a": 3.902, "c": 7.359}, "sites": [["Sc", "2c", 0.25, 0.25, 0.3546], ["Nb", "2a", 0.75, 0.25, 0], ["Si", "2c", 0.25, 0.25, 0.7397]]}}, "values": {"formation_energy_eV_per_atom": -0.694, "energy_above_hull_meV_per_atom": 0, "cohesive_energy_eV_per_atom": 5.74, "band_gap_eV": 0.0, "states_at_fermi_level_per_eV_per_atom": 0.47, "unenhanced_sommerfeld_coefficient_mJ_per_K2_per_mol_of_atoms": 1.12, "density_g_per_cm3": 4.93, "volume_Å3_per_atom": 18.63, "magnetic_order": "ferromagnetic", "kind_of_order_is_decided_in_this_method": false, "net_moment_μB_per_formula_unit": 0.59, "dimensions_of_bonding": 3, "is_polar": false, "nearest_neighbours_Å": {"Nb–Si": 2.72, "Sc–Si": 2.84}, "neighbours": {"Sc": "5 Si (4 at 2.84 and 1 at 2.86 Å), 4 Nb at 3.26 Å and 4 Sc at 3.49 Å", "Nb": "4 Si at 2.72 Å, 4 Nb at 2.75 Å and 4 Sc at 3.26 Å [distorted cuboctahedron]", "Si": "4 Nb at 2.72 Å and 5 Sc (4 at 2.84 and 1 at 2.86 Å)"}, "shortest_distances_of_other_pairs_Å": {"Si–Si": 3.89}, "lowest_mixture_of_other_formulas": [{"formula": "Sc5Si3", "space_group": "P6_3/mcm", "share_of_atoms": 0.533, "formation_energy_eV_per_atom": -0.81, "structure_is_from": "the Materials Project"}, {"formula": "Nb5Si3", "space_group": "I4/mcm", "share_of_atoms": 0.356, "formation_energy_eV_per_atom": -0.738, "structure_is_from": "the Materials Project"}, {"formula": "Nb", "share_of_atoms": 0.111}], "energy_above_that_mixture_meV_per_atom": 0}, "notes_on_the_results": {"notes": ["The relaxed crystal is itself among the listed phases, one from Alexandria.", "The magnetic order is undecided, since the lowest states are too close to rank with confidence."]}, "run_times": {"relaxation_and_ground_state": ["The learned potential PET-MAD, first guess at the structure, which DFT may not use (6 atoms): 9 s on 4 vCPUs (Intel Xeon).", "r²SCAN single point, 15 runs: from 3 s (6 atoms, 294 k-points, light settings) to 44 s (12 atoms, 392 k-points, spin-polarised) on 4 vCPUs, summing to 3.8 min.", "r²SCAN single point, 2 runs (spin-polarised, light settings): 11 s (12 atoms, 150 k-points) and 23 s (24 atoms, 108 k-points) on 16 vCPUs (AMD EPYC).", "r²SCAN relaxation, 2 runs (6 atoms, spin-polarised): 7 s (810 k-points, 4 steps) and 10 s (384 k-points, 5 steps) on 16 vCPUs (AMD EPYC).", "r²SCAN relaxation (6 atoms, 784 k-points, spin-polarised, 3 steps): 23 s on 4 vCPUs (Intel Xeon Platinum 8488C).", "r²SCAN relaxation (12 atoms, 392 k-points, spin-polarised, 5 steps): 4 s on one H100 GPU.", "r²SCAN single point (12 atoms, 192 k-points, spin-polarised, light settings): 23 s on 16 vCPUs (AMD EPYC).", "r²SCAN single point with band energies (6 atoms, 784 k-points, bands at 175 k-points, spin-polarised): 15 s on 4 vCPUs (AMD EPYC).", "Together these used 38 vCPU-minutes and 4 s of an H100."]}}